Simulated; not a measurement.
{"formula": "CaNb2Al4", "space_group": "I4/mmm", "property": "plasma frequency and Fermi velocity", "method": {"name": "r²SCAN", "program": "The DFT code and BoltzTraP2 26.3.1", "known_error": "In our tests on 28 metals, its plasma frequencies missed the measured ones by 13% in the median and were mostly too high, most of all in the magnets Fe and FeSn, at 1.7 and 2.6 times the measured."}, "notes": ["BoltzTraP2 interpolated the bands from 963 irreducible k-points. The sums over the Fermi surface are at 300 K, without spin–orbit coupling. The plasma frequency is Drude's, unscreened. All electrons are taken to have one mean free path λ, which isn't calculated. Correlations that make electrons heavier are left out."], "structure": {"cell": {"a": 7.002, "c": 5.366}, "sites": [["Ca", "2a", 0, 0, 0], ["Nb", "4d", 0, 0.5, 0.25], ["Al", "8h", 0.3037, 0.3037, 0]], "relaxed_in": "r²SCAN", "starting_structure": "a calculated one from the Alexandria database"}, "values": {"plasma_frequency_eV": 4.42, "rms_fermi_velocity_1e5_m_per_s": 4.22, "resistivity_times_mean_free_path_1e-16_ohm_m2": 11.7, "lowest_plasma_frequency_eV": 4.04, "highest_plasma_frequency_eV": 5.11, "resistivity_times_mean_free_path_along_best_axis_1e-16_ohm_m2": 9.02, "resistivity_times_mean_free_path_along_worst_axis_1e-16_ohm_m2": 13.7}, "ground_state": {"method": "r²SCAN", "program": "dft", "energy_above_hull_meV_per_atom": 72, "magnetic_order": "none"}, "notes_on_the_results": {"notes": ["The plasma frequency is 4.04 eV in the ab plane and 5.11 along c, with a root mean square of 4.42. On their own k-mesh, these sums have 0.79 states per eV and atom at the Fermi level.", "The resistivity times λ is 13.7 × 10⁻¹⁶ Ω m² in the ab plane and 9.02 along c, with a harmonic mean of 11.7."]}, "run_times": {"this_property": ["r²SCAN single point with band energies, 2 runs (7 atoms, 320 k-points): 11 s (bands at 75 k-points) and 12 s (bands at 150 k-points) on 4 vCPUs (AMD EPYC).", "r²SCAN single point with band energies, 5 runs (7 atoms, 320 k-points): from 7 s (bands at 405 k-points) to 11 s (bands at 963 k-points) on 16 vCPUs, summing to 47 s.", "BoltzTraP2, band interpolation and Boltzmann transport, 4 runs (7 atoms): from 8 s (6 bands, 75 irreducible k-points) to 17 s (7 bands, 963 irreducible k-points) on 4 vCPUs (AMD EPYC), summing to 45 s.", "Together these used 17 vCPU-minutes."]}}